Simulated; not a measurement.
{"formula": "Mg2ZrFe9", "space_group": "R-3m", "property": "Bader charges", "method": {"name": "r²SCAN, with Bader's analysis of the density", "program": "our DFT code", "known_error": "In our tests on over 100 crystals, our DFT code's and VASP's mean charges of an element differed by 0.01 e in the median, and by about 0.3 e at most, in perchlorates, where our DFT code's match a calculation with all the electrons."}, "notes": ["Sites are numbered by element in the order of the structure's list, and are given only where an element's atoms differ by 0.05 e or more.", "A Bader charge is not an oxidation state: in a salt it's usually smaller, and in an alloy it also counts how the atoms share the space.", "Our own script averages the atoms' charges, and gives any maximum of the density on a bond between two like atoms of a non-metal or metalloid to those atoms.", "Electrons between the atoms, as in an electride, count as an atom's unless the density has a maximum there.", "The remaining notes are on the crystal's structure and ground state.", "r²SCAN puts the magnetic metals Cr, Fe and Co too low in energy beside many of their compounds, so one that has been made can seem unstable, most of all where that element is among its competing phases.", "r²SCAN can give a metal moments that are too large, or that the real one lacks, and can choose the wrong order."], "values": {"mean_charges_e": {"Mg": 1.56, "Zr": 1.59, "Fe": -0.52}, "charges_of_unlike_sites_e": {"Fe1": -0.82, "Fe2": -0.36, "Fe3": -0.53}, "mean_basin_volumes_Å3": {"Mg": 5.9, "Zr": 14.8, "Fe": 15.8}}, "structure": {"cell": {"a": 4.949, "c": 23.915}, "sites": [["Mg", "6c", 0, 0, 0.1435], ["Zr", "3a", 0, 0, 0], ["Fe", "3b", 0, 0, 0.5], ["Fe", "6c", 0, 0, 0.333], ["Fe", "18h", 0.1669, 0.8331, 0.2497]], "relaxed_in": "r²SCAN", "starting_structure": "a calculated one from the Alexandria database"}, "ground_state": {"method": "r²SCAN", "program": "our DFT code", "energy_above_hull_meV_per_atom": 127, "magnetic_order": "ferrimagnetic"}, "run_times": {"this_property": ["Our DFT code, r²SCAN single point with Bader charges (12 atoms, 784 k-points, spin-polarised): 66 s on 16 vCPUs (Intel Xeon)."]}}